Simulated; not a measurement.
{"formula": "Tl5Al3Se8", "space_group": "P-42m", "property": "relaxed structure and formation energy", "method": {"name": "r²SCAN+rVV10", "program": "our DFT code"}, "notes": ["A learned potential took the relaxation's first steps, and DFT finished it. No distortion of lower symmetry was looked for, except any that an order of spins or orbitals brings, so the crystal may be unstable against one.", "The values with spin–orbit coupling rest on a further run, with no atom moved. All the others leave it out. In our tests on six compounds, our DFT code and VASP differed by 0.01 eV per atom on average in the coupling's effect on the formation energy.", "The hull is built from a list of measured and predicted phases of these elements, in the same method. Most of those were relaxed by a learned potential and then loosely by DFT, which in a few left the potential's cell as it was.", "Without spin–orbit coupling, which lowers free atoms of Tl, Pb, Bi and Po, the cohesive energy is too high.", "A label such as Tl1 counts that element's sites, in the structure's order.", "The formation energy is relative to hcp Tl, fcc Al and trigonal Se.", "Our list of phases has no other structure of this formula, so none was compared.", "Without spin–orbit coupling, a narrow gap in r²SCAN+rVV10 of a compound of Sb, Te, Hg or Tl can be too wide as well as too narrow.", "With spin–orbit coupling a gap in r²SCAN+rVV10 is usually too narrow, so it needn't be nearer the real one than the gap without."], "values": {"formation_energy_eV_per_atom": -0.739, "energy_above_hull_meV_per_atom": 12, "cohesive_energy_eV_per_atom": 3.53, "band_gap_eV": 0.89, "gap_is_direct": true, "least_direct_gap_eV": 0.89, "density_g_per_cm3": 6.78, "volume_Å3_per_atom": 26.56, "magnetic_order": "none", "formation_energy_with_spin_orbit_eV_per_atom": -0.7, "band_gap_with_spin_orbit_eV": 0.68, "least_direct_gap_with_spin_orbit_eV": 0.68, "dimensions_of_bonding": 3, "is_polar": false, "nearest_neighbours_Å": {"Al–Se": 2.42, "Tl–Se": 2.66, "Tl–Tl": 3.26}, "neighbours": {"Tl1": "4 Se at 2.66 Å [TlSe₄ tetrahedron, angles 94 to 118°]", "Tl2 and Tl3": "2 Tl at 3.26 Å and 8 Se at 3.33 to 3.50 Å", "Al1, Al2 and Al3": "4 Se at 2.42 to 2.43 Å [AlSe₄ tetrahedron, angles 95 to 117°]", "Se1": "1 Al at 2.42 Å and 5 Tl (1 at 2.66, 2 at 3.33 and 2 at 3.50 Å)", "Se2": "2 Al at 2.42 and 2.43 Å (84° apart) and 4 Tl (2 at 3.45 and 2 at 3.46 Å)"}, "shortest_distances_of_other_pairs_Å": {"Tl–Al": 3.26, "Al–Al": 3.26}, "lowest_mixture_of_other_formulas": [{"formula": "TlAlSe2", "space_group": "I4/mcm", "share_of_atoms": 0.75, "formation_energy_eV_per_atom": -0.878, "structure_is_from": "the Materials Project"}, {"formula": "TlSe", "space_group": "I4/mcm", "share_of_atoms": 0.25, "formation_energy_eV_per_atom": -0.371, "structure_is_from": "the Materials Project"}], "energy_above_that_mixture_meV_per_atom": 12}, "structure": {"cell": {"a": 8.072, "c": 6.521}, "sites": [["Tl", "1a", 0, 0, 0], ["Tl", "2e", 0.5, 0, 0], ["Tl", "2f", 0.5, 0, 0.5], ["Al", "1b", 0.5, 0.5, 0.5], ["Al", "1c", 0, 0, 0.5], ["Al", "1d", 0.5, 0.5, 0], ["Se", "4n", 0.1699, 0.1699, 0.2781], ["Se", "4n", 0.3423, 0.3423, 0.7513]], "relaxed_in": "r²SCAN+rVV10", "before_relaxation": {"source": "a calculated one, made by putting other elements into a structure from the Materials Project or the Crystallography Open Database and relaxing it with the learned potential PET-OMat", "space_group": "P-42m", "cell": {"a": 8.264, "c": 6.634}, "sites": [["Tl", "1a", 0, 0, 0], ["Tl", "2e", 0.5, 0, 0], ["Tl", "2f", 0.5, 0, 0.5], ["Al", "1b", 0.5, 0.5, 0.5], ["Al", "1c", 0, 0, 0.5], ["Al", "1d", 0.5, 0.5, 0], ["Se", "4n", 0.167, 0.167, 0.2796], ["Se", "4n", 0.3451, 0.3451, 0.7507]]}}, "notes_on_the_results": {"notes": ["Through its 4 Se, Tl1 shares edges with 4 Tl and 2 Al, and corners with 8 Tl (Tl–Se–Tl 120°). Through its 8 Se, Tl2 shares faces with 2 Tl, edges with 6 Tl and 2 Al, and corners with 8 Tl and 8 Al. Through its 8 Se, Tl3 shares faces with 2 Tl, edges with 4 Tl and 4 Al, and corners with 12 Tl and 4 Al. Through their 4 Se, Al1 and Al3 each share edges with 4 Tl and 2 Al, and corners with 8 Tl. Through its 4 Se, Al2 shares edges with 6 Tl, and corners with 8 Tl.", "No moments survive from a start with parallel spins.", "The band gap is direct, at Γ."], "on_the_method": {"known_error": "On compounds with a large volume per atom in our tests, it missed measured formation enthalpies by 0.06 eV per atom and volumes by 1.7% on average. Its competing phases and elements may have used any of our builds. Put on one zero, their energies agreed within 0.13 meV per atom in nine of ten, but about one magnetic run in fifty ended in another state."}}, "run_times": {"relaxation_and_ground_state": ["The learned potential PET-MAD, first guess at the structure, which DFT may not use (16 atoms): 18 s on 4 vCPUs (AMD EPYC).", "Our DFT code, r²SCAN+rVV10 single point, 2 runs (16 atoms): 24 s (36 k-points) and 29 s (24 k-points, spin-polarised) on 4 vCPUs (Intel Xeon).", "Our DFT code, r²SCAN+rVV10 relaxation, 2 runs (16 atoms): 5 s (96 k-points, 2 steps) and 22 s (48 k-points, 7 steps) on 16 vCPUs.", "Our DFT code, r²SCAN+rVV10 single point with band energies (16 atoms, 48 k-points, bands at 39 k-points): 17 s on 16 vCPUs (Intel Xeon).", "Our DFT code, r²SCAN+rVV10 single point with band energies, 2 runs (16 atoms, 48 k-points): 33 s (bands at 8 k-points) and 36 s (bands at 5 k-points) on 4 vCPUs (Intel Xeon).", "Our DFT code, r²SCAN+rVV10+SOC single point with band energies, 2 runs (16 atoms, 36 k-points): 43 s (bands at 11 k-points) and 50 s (with a search for the band edges over many further k-points) on 16 vCPUs (Intel Xeon).", "Together these used 46 vCPU-minutes."]}}